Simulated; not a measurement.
{"formula": "Li3DySb2", "space_group": "P-3m1", "property": "point defect", "of": {"defect": "Mg on Li's site", "site": ["Li", "2d", "1/3", "2/3", 0.1475]}, "method": {"name": "r²SCAN supercell at one k-point, searched from several starting structures in PBEsol, corrected for its size, and set against HSE06's band edges", "program": "VASP 6.6.1, with our DFT code for the band edges and the permittivity, and pydefect 0.10.1 for the correction", "known_error": "Twenty donors' levels were 0.15 eV from measured ones on average, but the seven deeper than 0.1 eV were 0.4 off and the worst 1.4; formation energies were 0.5 eV off for Schottky and Frenkel pairs, nearly all in halides, and a like calculation of neutral oxygen vacancies was 0.8 eV off; those tests had no host whose gap r²SCAN closes."}, "notes": ["Charges from +1 to −1 were calculated, in a supercell of 54 atoms whose images lie 10.6 Å apart. There, at one mean-value k-point, away from Γ, VASP relaxed eleven defect structures with PBEsol, and then, with r²SCAN, the best at each charge that the defect held. A relaxation stops, often at its first step in the second functional, once it is predicted to gain under 4 meV more in the first or 8 meV in the second, and that gain is counted. One that runs out of steps may have up to 50 meV left. The size correction (after Kumagai and Oba) uses a static permittivity of 24 to 28 by axis, from our DFT code's perturbation theory with r²SCAN. That functional gives this crystal next to no gap, so the permittivity is a rough one, from a coarse k-mesh that avoids the points of high symmetry. Of two sites it is on the one that is lowest at a charge of +1, by 0.02 eV in PBEsol. Its other charges were started only there, and on another site its levels may differ.", "The remaining notes are on the crystal's structure and ground state.", "Dy is calculated as trivalent, with its 4f electrons held in the core, so their moment and levels are left out. Its PAW file is pslibrary's, regenerated with an added f projector that was set by agreement with VASP.", "The ground state's values with spin–orbit coupling are our DFT code's without it, plus the changes that VASP finds in r²SCAN, since our DFT code can't add it with our PAW files that hold 4f electrons in the core."], "caution": "Some of these results are doubtful; see the notes after them.", "structure": {"cell": {"a": 4.527, "c": 7.172}, "sites": [["Li", "1a", 0, 0, 0], ["Li", "2d", "1/3", "2/3", 0.1475], ["Dy", "1b", 0, 0, 0.5], ["Sb", "2d", "1/3", "2/3", 0.7479]], "relaxed_in": "r²SCAN", "starting_structure": "a calculated one from the Materials Project"}, "values": {"host_band_gap_eV": 0.12, "stable_charges": [1, 0], "transition_levels": [{"charges": "+1/0", "above_valence_band_eV": 0.12, "below_conduction_band_eV": 0.01, "kind": "shallow donor"}], "formation_energy_with_fermi_level_at_valence_band_top_eV": {"+1": 0.31, "0": 0.42}, "formation_energy_with_fermi_level_in_mid_gap_eV": 0.37, "growth_for_these_energies": {"favours_the_defect": "most", "chemical_potentials_from_elements_at_0_K_eV": {"Mg": 0.0, "Li": -0.47}, "in_equilibrium_with": ["elemental Mg", "solid DySb from the Materials Project", "solid LiMgSb from the Materials Project"]}}, "ground_state": {"method": "r²SCAN", "program": "our DFT code", "energy_above_hull_meV_per_atom": 0, "magnetic_order_without_4f_moments": "none"}, "notes_on_the_results": {"notes": ["Aligned by the mean electrostatic potential, HSE06's valence-band top lies 0.13 eV below r²SCAN's, and its conduction-band bottom 0.01 eV below r²SCAN's, whose gap is 0.01 eV with the supercell's settings. Since its bands meet or nearly do, r²SCAN's edges needn't be the same states as HSE06's, so whatever rests on them is rough. Spin–orbit coupling is left out, and may narrow that gap by up to a few tenths of an eV. The 4f electrons of Dy are held in the core, so any band edge, level or trapping that they would bring is left out. Unless it is said below, a deep level stays put while those edges move, so its depth changes by that edge's shift.", "The level (+1/0) is shallow: no deeper state of its electron was found by a search that began in PBEsol, and a hydrogen-like model with a calculated band mass of 0.32 free-electron masses binds it by under 0.01 eV.", "At a charge of +1, it has 4 Sb at 2.75 to 2.86 Å and 4 Li at 2.96 to 3.35 Å, where Li had 4 Sb at 2.72 to 2.87 Å and 4 Li at 2.82 to 3.36 Å.", "At a charge of −1 the extra electrons spread widely from each of the search's usual starting structures that settled in PBEsol, whose conduction band lies too low. So four distorted starting structures were relaxed again at a k-point where that band lies 0.10 eV higher. None gave a settled structure with those electrons localised in the gap. A DX centre isn't ruled out.", "With so narrow a gap in r²SCAN the bands are far from parabolic, so the band mass is rough, and so is a shallow level's depth. Only the nearest neighbours are listed, so longer bonds may be left out.", "The remaining notes are on the crystal's structure and ground state.", "The ground state's bands, in r²SCAN, touch or overlap only slightly, and that functional can close a real gap."]}, "run_times": {"this_property": ["Our DFT code, r²SCAN single point, 2 runs (6 atoms): 6 s (100 k-points) and 8 s (384 k-points) on 4 vCPUs (AMD EPYC).", "Our DFT code, HSE06 single point with band energies (6 atoms, 144 k-points, bands at 1 k-point): 38 s on 16 vCPUs (AMD EPYC).", "Our DFT code, r²SCAN single point with band energies (6 atoms, 196 k-points, bands at 4 k-points): 7 s on 4 vCPUs (AMD EPYC).", "Our DFT code, r²SCAN DFPT permittivity and Born charges with their ground state (6 atoms, 75 k-points): 1.8 min on 4 vCPUs (AMD EPYC).", "Our DFT code, r²SCAN DFPT Γ-point phonons with their ground state (6 atoms, 75 k-points): 4.2 min on 4 vCPUs (AMD EPYC).", "pydefect, finite-size charge corrections, 10 runs: 2 to 3 s each on 4 vCPUs, summing to 24 s.", "Its runs, timed or not, include those on the perfect crystal, and any on an element, but not those behind its hull of competing phases."]}}